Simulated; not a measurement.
{"formula": "C13H14Cl2CoN2", "space_group": "Imm2", "property": "refractive index and optical absorption", "method": {"name": "r²SCAN+rVV10 by independent particles, moved to HSE06's gap, without excitons, local fields, phonons or spin–orbit coupling", "program": "dft", "known_error": "We have no test on magnets, and in our tests on 54 other crystals with direct gaps over 1.2 eV, it missed the refractive index measured below the gap by 3% on average."}, "notes": ["In a magnet one shift for all transitions is crude, and those within an ion's own shell, which colour many such crystals, are missing. Local fields would lower the index and the absorption most for light polarised perpendicular to its chains.", "The onsets share the error of HSE06's gap. In our tests on 44 magnetic insulators of 3d metals, HSE06 missed the measured gap, mostly an edge of absorption, by 0.7 eV on average, and was usually too wide.", "The remaining notes are on the crystal's structure and ground state.", "Without a U, the gap in r²SCAN+rVV10 of a compound with moments on an open d shell can be several times too narrow.", "r²SCAN+rVV10 can choose the wrong magnetic order, or give one to a crystal that really has none."], "values": {"refractive_index_at_long_wavelengths": 1.79, "electronic_permittivity": 3.21, "refractive_index_at_589_nm": 1.83, "refractive_index_at_589_nm_by_polarisation": {"along a": 1.87, "along b": 1.89, "along c": 1.74}, "birefringence_at_long_wavelengths": 0.125, "birefringence_at_589_nm": 0.152, "abbe_number": 25, "onset_of_direct_absorption_at_1_per_μm_eV": 3.78, "onset_above_band_gap_eV": 0.2, "onset_of_direct_absorption_at_10_per_μm_eV": 4.37, "direct_absorption_at_589_nm_per_μm": 0, "efficiency_of_an_ideal_solar_cell_0.5_μm_thick_by_direct_absorption_percent": 0.3}, "structure": {"cell": {"a": 11.464, "b": 12.582, "c": 4.319}, "sites": [["N", "4d", 0, 0.1389, 0], ["H", "4c", 0.4228, 0, 0.4584], ["H", "8e", 0.0713, 0.1376, 0.8584], ["H", "8e", 0.1869, 0.2387, 0.2233], ["H", "8e", 0.1863, 0.3932, 0.5804], ["Co", "2a", 0, 0, 0.244], ["C", "2b", 0, 0.5, 0.8103], ["C", "4d", 0, 0.2292, 0.2018], ["C", "4d", 0, 0.4022, 0.6086], ["C", "8e", 0.1051, 0.2721, 0.3036], ["C", "8e", 0.1045, 0.3582, 0.5048], ["Cl", "4c", 0.1657, 0, 0.5235]], "relaxed_in": "r²SCAN+rVV10", "starting_structure": "a measured one from the Crystallography Open Database"}, "ground_state": {"method": "r²SCAN+rVV10", "program": "dft", "energy_above_hull_meV_per_atom": 147, "magnetic_order": "antiferromagnetic"}, "notes_on_the_results": {"notes": ["Every transition is moved up by 1.49 eV, which makes the least direct gap 3.69 eV, as in HSE06. The band gap in HSE06 is 3.57 eV, and without phonons nothing is absorbed between the two.", "The transition across r²SCAN+rVV10's least direct gap is forbidden or nearly so: its Kane energy 2|p|²/m is under 0.01 eV. The first transition at that point whose mean Kane energy is 1 eV or more lies 2.26 eV higher.", "Some polarisation reaches 1 per μm at 3.76 eV, and at 3.95 eV all of them do, a spread of 0.19 eV. By axis, it is first reached at 3.85 eV along a, 3.76 eV along b and 3.95 eV along c.", "Up to 11 eV, the mean ε₂, smoothed, has peaks of 0.71 at 4.4 eV, 4.4 at 6.2 eV and 3.9 at 7.0 eV.", "The remaining notes are on the crystal's structure and ground state.", "Its volume ends 5% smaller than in the measured structure from which it began. The calculation leaves out thermal and zero-point expansion."]}, "run_times": {"this_property": ["HSE06 single point with band energies (64 atoms, 12 k-points, bands at 4 k-points, spin-polarised): 3.1 min on 16 vCPUs (AMD EPYC).", "r²SCAN+rVV10 single point with independent-particle optics, 2 runs (64 atoms, 90 k-points, spin-polarised): 4.0 min (1 k-point for the optics, 93 empty bands) and 75 min (162 empty bands) on 16 vCPUs (AMD EPYC).", "Together these used 22 vCPU-hours."]}}